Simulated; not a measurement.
{"formula": "Na4CuAuP2", "space_group": "C2/m", "property": "refractive index and optical absorption", "method": {"name": "r²SCAN by independent particles, moved to HSE06's gap, without excitons, local fields, phonons or spin–orbit coupling", "program": "dft", "known_error": "In our tests on 54 crystals with direct gaps over 1.2 eV, it missed the refractive index measured below the gap by 3% on average, while Abbe numbers were about a quarter too high, and absorption near the edge was often only half the measured."}, "notes": ["If p, d or f levels of Au form a band edge, spin–orbit coupling mixes them, which can brighten a weak or forbidden transition, though not one that parity forbids, and can shrink the spread between polarisations.", "The onsets share the error of HSE06's gap. In our tests on 80 compounds of Cu or Ag, HSE06 missed the measured gap by 0.35 eV on average, and was usually too narrow.", "Coordinates of k are in the reciprocal axes of the conventional cell."], "values": {"refractive_index_at_long_wavelengths": 3.11, "electronic_permittivity": 9.99, "refractive_index_at_589_nm": 2.64, "refractive_index_at_589_nm_by_polarisation": {"along c": 1.57, "along b": 2.76, "along a": 3.59}, "birefringence_at_long_wavelengths": 1.296, "birefringence_at_589_nm": 2.016, "abbe_number": null, "onset_of_direct_absorption_at_1_per_μm_eV": 1.33, "onset_above_band_gap_eV": 0.27, "onset_of_direct_absorption_at_10_per_μm_eV": 1.51, "direct_absorption_at_589_nm_per_μm": 27, "efficiency_of_an_ideal_solar_cell_0.5_μm_thick_by_direct_absorption_percent": 26.8}, "structure": {"cell": {"a": 6.937, "b": 8.636, "c": 5.398, "beta": 91.29}, "sites": [["Na", "8j", 0.1442, 0.3247, 0.2511], ["Cu", "2a", 0, 0, 0], ["Au", "2c", 0, 0, 0.5], ["P", "4i", 0.271, 0, 0.2311]], "relaxed_in": "r²SCAN", "starting_structure": "a calculated one from the Open Quantum Materials Database"}, "ground_state": {"method": "r²SCAN", "program": "dft", "energy_above_hull_meV_per_atom": 0, "magnetic_order": "none"}, "notes_on_the_results": {"notes": ["Every transition is moved up by 0.34 eV, which makes the least direct gap 1.14 eV, as in HSE06. The band gap in HSE06 is 1.06 eV, and without phonons nothing is absorbed between the two.", "The transition across r²SCAN's least direct gap, at the zone-boundary point k = (0, 1, 0), is weak: its Kane energy 2|p|²/m is 0.58 eV, as a mean over polarisations. The first transition at that point whose mean Kane energy is 1 eV or more lies 0.23 eV higher.", "Some polarisation reaches 1 per μm at 1.17 eV, and at 1.65 eV all of them do, a spread of 0.47 eV. The first polarisation lies along b and the last along a, 90° apart.", "Up to 8 eV, the mean ε₂, smoothed by 0.1 eV, has peaks of 16 at 1.7 eV, 10 at 3.4 eV and 6.0 at 5.7 eV.", "Light of 589 nm lies above the direct gap, so the index there is the real part of a complex one, which we haven't tested and which can change fast with the wavelength. The mean index doesn't rise from 656 nm to 486, where it is 2.93 and 2.86, so it has no Abbe number.", "The mean indices, the absorption, its onsets and the efficiency are from n and k averaged over the three principal polarisations, whose permittivities are the eigenvalues of the complex tensor. The electronic permittivity is the mean of those eigenvalues in the static limit, and so needn't be the mean index squared. At 589 nm the three polarisations have indices of 1.57, 2.76 and 3.59, and coefficients 4πk/λ of 62, 4.8 and 15 per μm. The onsets that are given for single polarisations are for linear ones, which needn't be these. Where the polarisations differ much, a real film or powder can be far from their mean, depending on its grains' size and orientation. Strong transitions at lower photon energies push at least one polarisation's ε₁ near or below zero there. Local fields and those transitions' lifetimes would move and weaken that resonance, so the values at this wavelength are only rough.", "Sunlight (AM1.5G) offers 45.1 mA/cm² above the band gap of 1.06 eV, of which a film 500 nm thick on a mirror, with no reflection at its front, absorbs 37.8 by direct transitions. With only the radiative loss of a perfect absorber with that gap, a film's efficiency would be 26.8%.", "Spin–orbit coupling, which is left out, narrows the band gap by 0.07 eV, but hardly changes the least direct one.", "The remaining notes are on the crystal's structure and ground state.", "At its size, the gap in r²SCAN is typically 20 to 40% too narrow, by our tests, and can be under half the real one."]}, "run_times": {"this_property": ["HSE06 single point with band energies (8 atoms, 108 k-points, bands at 2 k-points): 25 s on 16 vCPUs (Intel Xeon).", "r²SCAN single point with independent-particle optics (8 atoms, 200 k-points, 100-point k-mesh for the optics, 74 bands, k·p interpolation between the k-points): 53 s on 4 vCPUs (Intel Xeon).", "r²SCAN single point with independent-particle optics (8 atoms, 200 k-points, 1 k-point for the optics, 12 empty bands): 12 s on 4 vCPUs (AMD EPYC).", "Together these used 11 vCPU-minutes."]}}